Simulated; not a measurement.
{"formula": "Rb2LaNb2O7Cl", "space_group": "P4/mmm", "property": "relaxed structure and formation energy", "method": {"name": "r²SCAN", "program": "dft", "known_error": "On oxides and halides in our tests, it missed measured formation enthalpies by 0.07 eV per atom and volumes by 1% on average. Its competing phases and elements may have used any of our builds. Put on one zero, their energies agreed within 0.13 meV per atom in nine of ten, but about one magnetic run in fifty ended in another state."}, "notes": ["The hull is built from a list of measured and predicted phases of these elements, in the same method. Most of those were relaxed by a learned potential and then loosely by DFT, which in a few left the potential's cell as it was.", "In our tests the cohesive energies of 22 transition metals missed by 0.4 eV per atom on average, and a compound carries its elements' errors in proportion.", "A label such as O1 counts that element's sites, in the structure's order.", "Our list of phases has no other structure of this formula, so none was compared.", "The gap in r²SCAN is typically 20 to 30% too narrow, by our tests."], "caution": "Some of these results are doubtful; see the notes after them.", "structure": {"cell": {"a": 3.886, "c": 15.077}, "sites": [["Rb", "2g", 0, 0, 0.3669], ["La", "1a", 0, 0, 0], ["Nb", "2h", 0.5, 0.5, 0.1518], ["O", "1c", 0.5, 0.5, 0], ["O", "2h", 0.5, 0.5, 0.2694], ["O", "4i", 0, 0.5, 0.1233], ["Cl", "1d", 0.5, 0.5, 0.5]], "relaxed_in": "r²SCAN", "before_relaxation": {"source": "a measured one from the Crystallography Open Database", "space_group": "P4/mmm", "cell": {"a": 3.887, "c": 14.91}, "sites": [["Rb", "2g", 0, 0, 0.3653], ["La", "1a", 0, 0, 0], ["Nb", "2h", 0.5, 0.5, 0.1516], ["O", "1c", 0.5, 0.5, 0], ["O", "2h", 0.5, 0.5, 0.2705], ["O", "4i", 0, 0.5, 0.1315], ["Cl", "1d", 0.5, 0.5, 0.5]]}}, "values": {"formation_energy_eV_per_atom": -2.954, "energy_above_hull_meV_per_atom": 19, "cohesive_energy_eV_per_atom": 5.99, "band_gap_eV": 2.07, "gap_is_direct": false, "least_direct_gap_eV": 2.14, "density_g_per_cm3": 4.69, "volume_Å3_per_atom": 17.51, "magnetic_order": "none", "dimensions_of_bonding": 3, "is_polar": false, "nearest_neighbours_Å": {"Nb–O": 1.77, "La–O": 2.69, "Rb–O": 3.12, "Rb–Cl": 3.4}, "neighbours": {"Rb": "4 O at 3.12 Å and 4 Cl at 3.40 Å [RbO₄Cl₄ cube]", "La": "12 O (8 at 2.69 and 4 at 2.75 Å) [LaO₁₂ cuboctahedron]", "Nb": "6 O (1 at 1.77, 4 at 1.99 and 1 at 2.29 Å) [NbO₆ octahedron, uneven bonds, angles 78 to 102°]", "O1": "2 Nb at 2.29 Å (180° apart) and 4 La at 2.75 Å", "O2": "1 Nb at 1.77 Å and 4 Rb at 3.12 Å", "O3": "2 Nb at 1.99 Å (155° apart) and 2 La at 2.69 Å", "Cl": "8 Rb at 3.40 Å"}, "shortest_distances_of_other_pairs_Å": {"La–Nb": 3.58, "Rb–Rb": 3.89, "La–La": 3.89, "Nb–Nb": 3.89}, "lowest_mixture_of_other_formulas": [{"formula": "LaNbO4", "space_group": "C2/c", "share_of_atoms": 0.462, "formation_energy_eV_per_atom": -3.424, "structure_is_from": "the Materials Project"}, {"formula": "RbNbO3", "space_group": "P-1", "share_of_atoms": 0.385, "formation_energy_eV_per_atom": -2.728, "structure_is_from": "the Materials Project"}, {"formula": "RbCl", "space_group": "Fm-3m", "share_of_atoms": 0.154, "formation_energy_eV_per_atom": -2.225, "structure_is_from": "the Materials Project"}], "energy_above_that_mixture_meV_per_atom": 19}, "measured": ["Measured at an unlisted temperature: a = 3.887 Å and c = 14.910 Å (Choi et al., Inorganic Chemistry 48, 4811, 2009; COD 4343827). The relaxed volume is 1.1% larger. In the measured cell, the relaxed fractional coordinates put every atom within 0.13 Å of its measured place.", "Measured: volume 17.33 Å³/atom (diffraction)."], "notes_on_the_results": {"notes": ["A learned potential took the relaxation's first steps, and DFT finished it. Its relaxation looked for no distortion of lower symmetry, except any that an order of spins or orbitals brings. A separate calculation of its harmonic phonons, in the same method, gave an imaginary mode. That may mean that the crystal would distort at 0 K. These values are for the structure as given.", "Through its 12 O, La shares faces with 4 La and 8 Nb, and corners with 4 La. Through its 6 O, Nb shares faces with 4 La, and corners with 5 Nb (Nb–O–Nb 155 to 180°). That count leaves out Rb and Cl.", "The formation energy is relative to bcc Rb, double hcp La, bcc Nb, O₂ molecules and Cl₂ molecules.", "The relaxed crystal is itself among the listed phases, one from the Materials Project, and the Materials Project or the COD lists a sample in its space group.", "No moments survive from a start with parallel spins.", "The band gap is indirect, from X to Z. The least direct gap lies at Γ."]}, "run_times": {"relaxation_and_ground_state": ["r²SCAN single point, 2 runs (13 atoms): 9 s (36 k-points, spin-polarised) and 10 s (196 k-points) on 4 vCPUs (AMD EPYC).", "r²SCAN relaxation (13 atoms, 36 k-points, 6 steps): 12 s on 4 vCPUs (AMD EPYC).", "r²SCAN single point with band energies, 2 runs (13 atoms, 36 k-points): 10 s (bands at 13 k-points) and 13 s (bands at 41 k-points) on 4 vCPUs (AMD EPYC).", "Together these used 3.6 vCPU-minutes."]}}